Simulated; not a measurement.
{"formula": "Cu2ZnAsS4", "space_group": "I-42m", "property": "electric field gradients and quadrupole couplings", "method": {"name": "r²SCAN", "program": "dft", "known_error": "In our tests on 74 crystals, 83 quadrupole couplings of various elements lay typically 10% from the measured ones, and within 25% four times in five, though small ones can be far off."}, "notes": ["The gradients are for atoms at rest. Vzz is the tensor's principal value of largest size. A coupling is the size of eQVzz/h, for the isotope's tabulated quadrupole moment Q (Stone, IAEA, INDC(NDS)-0833, 2021)."], "caution": "Some of these results are doubtful; see the notes after them.", "values": {"sites": {"Cu": {"Vzz_1e21_V_per_m2": -2.09, "asymmetry": 0.0, "Vzz_axis": "along c", "isotope": "63Cu", "quadrupole_coupling_size_MHz": 11.1, "highest_NQR_line_MHz": 5.57}, "Zn": {"Vzz_1e21_V_per_m2": 0.3, "asymmetry": 0.0, "isotope": "67Zn", "quadrupole_coupling_size_MHz": 0.871, "highest_NQR_line_MHz": 0.261}, "As": {"Vzz_1e21_V_per_m2": 1.89, "asymmetry": 0.0, "isotope": "75As", "quadrupole_coupling_size_MHz": 14.2, "highest_NQR_line_MHz": 7.1}, "S": {"Vzz_1e21_V_per_m2": 12.1, "asymmetry": 0.29, "isotope": "33S", "quadrupole_coupling_size_MHz": 20.4, "highest_NQR_line_MHz": 10.3}}}, "structure": {"cell": {"a": 5.366, "c": 10.717}, "sites": [["Cu", "4d", 0, 0.5, 0.25], ["Zn", "2a", 0, 0, 0], ["As", "2b", 0, 0, 0.5], ["S", "8i", 0.2457, 0.2457, 0.1321]], "relaxed_in": "r²SCAN", "starting_structure": "a calculated one from the Alexandria database"}, "ground_state": {"method": "r²SCAN", "program": "dft", "energy_above_hull_meV_per_atom": 120, "magnetic_order": "none"}, "notes_on_the_results": {"notes": ["By Löwdin's projections, Cu's d orbitals hold 9.74 electrons, and dxy + dx²−y² − (dxz + dyz)/2 − dz² is −0.05, with z along the axis of Vzz. These counts move charge from anions to cations, so they compare only between sites with like neighbours, and to about 0.03 electron. A positive imbalance makes Vzz more positive, but uneven p orbitals, which aren't counted, often outweigh it.", "At Zn, As and S, a coarser mesh of k-points may change the gradient by up to a quarter, or by 0.04 × 10²¹ V/m² where it is small."]}, "run_times": {"this_property": ["r²SCAN single point with electric field gradients (8 atoms, 15×15×15 k-mesh): 19 s on 16 vCPUs (AMD EPYC).", "r²SCAN single point with electric field gradients (8 atoms, 1,152 k-points): 27 s on 4 vCPUs (Intel Xeon).", "r²SCAN single point (8 atoms, 600 k-points): 24 s on 4 vCPUs (Intel Xeon).", "Together these used 8.5 vCPU-minutes."]}}